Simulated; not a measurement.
{"formula": "YSc2Ru2", "space_group": "P4/mbm", "property": "electric field gradients and quadrupole couplings", "method": {"name": "r²SCAN", "program": "dft", "known_error": "In our tests on 74 crystals, 83 quadrupole couplings of various elements lay typically 10% from the measured ones, and within 25% four times in five, though small ones can be far off."}, "notes": ["The gradients are for atoms at rest. Vzz is the tensor's principal value of largest size. A coupling is the size of eQVzz/h, for the isotope's tabulated quadrupole moment Q (Stone, IAEA, INDC(NDS)-0833, 2021)."], "caution": "Some of these results are doubtful; see the notes after them.", "structure": {"cell": {"a": 7.656, "c": 3.297}, "sites": [["Y", "2a", 0, 0, 0], ["Sc", "4h", 0.1418, 0.6418, 0.5], ["Ru", "4g", 0.345, 0.845, 0]], "relaxed_in": "r²SCAN", "starting_structure": "a calculated one from the Alexandria database"}, "values": {"sites": {"Y": {"Vzz_1e21_V_per_m2": 10.4, "asymmetry": 0.0}, "Sc": {"Vzz_1e21_V_per_m2": 1.09, "asymmetry": 0.12, "Vzz_axis": "at right angles to c", "isotope": "45Sc", "quadrupole_coupling_size_MHz": 5.77, "highest_NQR_line_MHz": 1.24}, "Ru": {"Vzz_1e21_V_per_m2": -8.0, "asymmetry": 0.26, "isotope": "101Ru", "quadrupole_coupling_size_MHz": 89.0, "highest_NQR_line_MHz": 26.4}}}, "ground_state": {"method": "r²SCAN", "program": "dft", "energy_above_hull_meV_per_atom": 112, "magnetic_order": "none"}, "notes_on_the_results": {"notes": ["Among the atoms of Sc, Vzz lies along 2 different directions.", "At Y and Ru, a coarser mesh of k-points may change the gradient by up to a quarter, or by 0.04 × 10²¹ V/m² where it is small."]}, "run_times": {"this_property": ["r²SCAN single point with electric field gradients (10 atoms, 2,106 k-points): 13 s on 16 vCPUs (AMD EPYC).", "r²SCAN single point with electric field gradients (10 atoms, 980 k-points): 40 s on 4 vCPUs (Intel Xeon).", "Together these used 6.1 vCPU-minutes."]}}